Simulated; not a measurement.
{"formula": "Zr2Au3", "space_group": "I4/mmm", "property": "optical response and colour of a metal", "method": {"name": "r²SCAN", "program": "dft", "known_error": "In our tests on 21 metals, its reflectance near 633 nm missed the measured one by 4 percentage points in the median, but by 19 to 28 in copper, TiN and AuAl₂, and in an earlier test by 38 in VN."}, "notes": ["The spectrum is that of independent particles, without local fields or spin–orbit coupling. The free electrons' damping isn't calculated, but taken as 0.1 eV. The transitions between bands are smeared by 0.1 eV, and their lifetimes, which would smooth peaks and dips, are left out.", "A reflectance is a flat surface's at normal incidence, and the colour is that of its mirror reflection in daylight. They and ε are means over polarisations. The film is free-standing and has that mean ε, and the sunlight is AM1.5G. The sphere is far smaller than the wavelength, and a value for a range is a mean over photon energy.", "r²SCAN puts the filled d bands of Au too high, so any transitions from them begin too low, in a true metal by some tenths of an eV. These are the figures of the magnetic order that is given, and can change much with that order. The plasma energy and colour can be far off if the moments are false.", "The lowest plasmon is taken as the first energy at which ε₁ rises through zero with an ε₂ under 2, or under 5 if that zero is sharp. The strongest peak of energy loss can lie far higher. Over 8 eV ε₁ often grazes zero, so the plasmon can be many eV wide, and another zero could have counted. Its energy hasn't been tested against measurement."], "caution": "The crystal's structure or ground state is in some doubt; see the notes after the results.", "values": {"unscreened_plasma_energy_of_free_electrons_eV": 2.76, "least_unscreened_plasma_energy_over_polarisations_eV": 1.94, "polarisation_of_plasmon_and_onset": "across c", "lowest_plasmon_eV": 12.27, "interband_onset_eV": null, "reflectance_percent": {"450 nm": 44, "550 nm": 44, "633 nm": 49, "650 nm": 49}, "permittivity_at_633_nm": {"ε1": 2.8, "ε2": 18}, "interband_ε2": {"0.5 eV": 53, "0.75 eV": 30, "1 eV": 30, "1.25 eV": 23, "1.5 eV": 20, "2 eV": 17, "3 eV": 14, "5 eV": 12}, "colour_CIELAB": {"L*": 73, "a*": 4, "b*": 1, "C*": 4}, "sunlight_absorbed_by_an_opaque_piece_percent": 49, "daylight_through_a_10_nm_film_percent": 29, "width_of_hyperbolic_range_eV": 0.0, "absorption_of_a_small_sphere_in_water_um2_per_um3": {"400 to 700 nm": 14, "700 to 1350 nm": 5.8}, "mean_interband_ε2_from_800_to_2500_nm": 29}, "structure": {"cell": {"a": 3.533, "c": 15.464}, "sites": [["Zr", "4e", 0, 0, 0.393], ["Au", "2a", 0, 0, 0], ["Au", "4e", 0, 0, 0.2008]], "relaxed_in": "r²SCAN", "starting_structure": "a calculated one from the Alexandria database"}, "ground_state": {"method": "r²SCAN", "program": "dft", "energy_above_hull_meV_per_atom": 64, "magnetic_order": "antiferromagnetic", "kind_of_order_is_decided_in_this_method": false}, "notes_on_the_results": {"notes": ["The free electrons' plasma energy is 2.76 eV (3.1 across c and 1.9 along c). The plasmon is given for light polarised across c, where the crystal conducts best. That polarisation's ε₁ first rises through zero at 0.79 eV, but with an ε₂ of 34 that is too damped to count as a plasmon. The lowest zero that is sharp, or has little loss, is the plasmon at 12.27 eV.", "Up to 8 eV, the mean ε₂ of the transitions between bands has a local peak of 13 at 5.5 eV. For light polarised across c, the ε₂ of the transitions between bands is already over 1 at 0.3 eV, the lowest energy that is looked at, so no onset is given. A clear window, in which it stays under 1 just above the plasmon, is looked for only where the plasmon lies under 5 eV.", "At 633 nm, by axis, ε is 2.0 + 14i across c and 4.4 + 26i along c. Depending on the polarisation, it reflects 45% across c and 56% along c, a contrast of 10 points by the unrounded values.", "Between 0.5 and 5 eV, a small sphere of it in water absorbs with its most prominent peak at 3.72 eV, where its cross-section for each volume is 35 μm² per μm³ and ε is 0.95 + 9.1i for the polarisation that absorbs most. The sphere's plasmon needs ε₁ near −3.5 and a small ε₂.", "From 2.62 eV to 3.16 eV, ε₁ is negative for one polarisation and positive for another, and that is the widest of several such stretches. But to count as hyperbolic it has to be larger in size than ε₂ in both, and no such range is 0.05 eV wide. Within that stretch it comes nearest at 2.88 eV, where ε is 7.8 + 14i across c and −2.7 + 14i along c.", "The remaining notes are on the crystal's structure and ground state.", "The magnetic order is undecided, since the lowest states are too close to rank with confidence. DFT often gives a metal weak moments that the real one lacks, so this one's may not be real."]}, "run_times": {"this_property": ["r²SCAN single point with independent-particle optics (10 atoms, 512 k-points, 128-point k-mesh for the optics, 160 bands, k·p interpolation between the k-points, spin-polarised): 76 s on 16 vCPUs (Intel Xeon)."]}}